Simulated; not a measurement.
{"formula": "RbNp2Cl7", "space_group": "Cmmm", "property": "refractive index and optical absorption", "method": {"name": "r²SCAN+rVV10 by independent particles, moved to HSE06's gap, without excitons, local fields, phonons or spin–orbit coupling", "program": "dft", "known_error": "We have no test on magnets, and in our tests on 54 other crystals with direct gaps over 1.2 eV, it missed the refractive index measured below the gap by 3% on average."}, "notes": ["Spin–orbit coupling, which is left out, splits a partly filled f shell, and may change the gap and this spectrum markedly.", "The onsets share the error of HSE06's gap. We have no test on such magnets, and in our tests on four magnetic dioxides of actinides HSE06 missed the measured gap by 0.3 eV on average.", "Coordinates of k are in the reciprocal axes of the conventional cell.", "The remaining notes are on the crystal's structure and ground state.", "A partly filled 5f shell has several states in r²SCAN, and a calculation can end in one that is up to 0.1 eV per atom above the lowest, with another gap and another ranking of the magnetic orders.", "The ground state's moments on neptunium are the spins alone, without the orbital moments that spin–orbit coupling brings. The real moments on neptunium, and their order, may be quite different, or they may vanish.", "r²SCAN puts the filled 5f levels of neptunium too high and the empty ones too low, so the real gap may be much wider than r²SCAN's, as it was by 1.5 to 2 eV in our tests of three dioxides.", "With spin–orbit coupling a gap in r²SCAN+rVV10 is usually too narrow, so it needn't be nearer the real one than the gap without.", "r²SCAN+rVV10 can choose the wrong magnetic order, or give one to a crystal that really has none."], "caution": "Some of these results are doubtful; see the notes after them.", "structure": {"cell": {"a": 8.698, "b": 13.858, "c": 5.419}, "sites": [["Rb", "2a", 0, 0, 0], ["Np", "4j", 0, 0.3015, 0.5], ["Cl", "2c", 0.5, 0, 0.5], ["Cl", "4i", 0, 0.2735, 0], ["Cl", "8q", 0.1886, 0.1359, 0.5]], "relaxed_in": "r²SCAN+rVV10", "starting_structure": "a calculated one from the Alexandria database"}, "values": {"refractive_index_at_long_wavelengths": 1.72, "electronic_permittivity": 2.97, "refractive_index_at_589_nm": 1.75, "refractive_index_at_589_nm_by_polarisation": {"along a": 1.74, "along b": 1.77, "along c": 1.76}, "birefringence_at_long_wavelengths": 0.022, "birefringence_at_589_nm": 0.026, "abbe_number": 29, "onset_of_direct_absorption_at_1_per_μm_eV": 3.58, "onset_above_band_gap_eV": 0.05, "onset_of_direct_absorption_at_10_per_μm_eV": 4.76, "direct_absorption_at_589_nm_per_μm": 0, "efficiency_of_an_ideal_solar_cell_0.5_μm_thick_by_direct_absorption_percent": 0.9}, "ground_state": {"method": "r²SCAN+rVV10", "program": "dft", "energy_above_hull_meV_per_atom": 92, "magnetic_order": "ferromagnetic", "kind_of_order_is_decided_in_this_method": false}, "notes_on_the_results": {"notes": ["Every transition is moved up by 1.87 eV, which makes the least direct gap 3.55 eV, as in HSE06. The band gap in HSE06 is 3.53 eV, and without phonons nothing is absorbed between the two.", "The transition across r²SCAN+rVV10's least direct gap, at the zone-boundary point k = (0, 0, 0.5), is weak: its Kane energy 2|p|²/m is 0.02 eV, as a mean over polarisations (0.06 along a, 0.00 along b and 0.00 along c). The first transition at that point whose mean Kane energy is 1 eV or more lies 2.48 eV higher.", "Some polarisation reaches 1 per μm at 3.55 eV, and at 3.74 eV all of them do, a spread of 0.20 eV. By axis, it is first reached at 3.55 eV along a, 3.60 eV along b and 3.74 eV along c.", "Up to 11 eV, the mean ε₂, smoothed by 0.1 eV, has 6 peaks, of which the lowest in energy and the most prominent are 0.58 at 3.9 eV, 1.0 at 4.9 eV, 1.1 at 6.1 eV and 4.1 at 10.4 eV.", "The mean indices, the absorption, its onsets and the efficiency are from n and k averaged over the three principal polarisations, whose permittivities are the eigenvalues of the complex tensor. The electronic permittivity is the mean of those eigenvalues in the static limit, and so needn't be the mean index squared.", "The shift exceeds the gap that it corrects, so the strength of the absorption near the edge is uncertain. Where that absorption is strong, the index is uncertain too, even at long wavelengths. In a magnet one shift for all transitions is crude, and those within an ion's own shell, which colour many such crystals, are missing. With Np, spin–orbit coupling could lower the edge by anything from almost nothing to about 1.2 eV, and no value from this spectrum is corrected for that. If p, d or f levels of Np form a band edge, spin–orbit coupling mixes them, which can brighten a weak or forbidden transition, though not one that parity forbids, and can shrink the spread between polarisations. r²SCAN+rVV10 misplaces the f levels of Np, so the transitions from or to them are unreliable.", "The remaining notes are on the crystal's structure and ground state.", "A run with spin–orbit coupling can settle in several states, so it was started both afresh and from the saved density of a run without the coupling. The start from the density gives the values with the coupling, since it ended 186 meV per Np atom below the fresh start, which had a gap of 1.11 eV. These starts can't rule out a still lower state. Each run that read the density was on the DFT code, and its time includes a repeat of the run that saved it.", "Its orders lie further apart than couplings of spins could put them, mostly by their fillings of the 5f orbitals, so the order is in doubt."]}, "run_times": {"this_property": ["HSE06 single point with band energies, 2 runs (10 atoms, 36 k-points, bands at 5 k-points, spin-polarised): 3.0 to 3.6 min each on 16 vCPUs (Intel Xeon).", "PBEsol+U single point, 2 runs (10 atoms, 12 k-points, spin-polarised): 15 to 33 s each on 4 vCPUs (Intel Xeon).", "PBEsol+U search for the lowest filling of the orbitals (10 atoms, 12 k-points, spin-polarised, light settings): 1.7 min on 4 vCPUs (Intel Xeon).", "r²SCAN+rVV10 single point with independent-particle optics, 2 runs (10 atoms, 120 k-points, spin-polarised): 46 s (1 k-point for the optics, 44 empty bands) and 5.2 min (81 empty bands, k·p interpolation between the k-points) on 16 vCPUs (Intel Xeon).", "Together these used 3.5 vCPU-hours."]}}